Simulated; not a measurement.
{"formula": "Sr3Ga3SbSi2O14", "space_group": "P321", "property": "electric field gradients and quadrupole couplings", "method": {"name": "r²SCAN", "program": "dft", "known_error": "In our tests on 74 crystals, 83 quadrupole couplings of various elements lay typically 10% from the measured ones, and within 25% four times in five, though small ones can be far off."}, "notes": ["The gradients are for atoms at rest. Vzz is the tensor's principal value of largest size. A coupling is the size of eQVzz/h, for the isotope's tabulated quadrupole moment Q (Stone, IAEA, INDC(NDS)-0833, 2021). A site's number counts its element's sites in the structure's order.", "Spin–orbit coupling is left out, which can move the gradients at and beside Sb. In our tests it moved some heavy elements' by next to nothing, and Bi's in Bi₂Se₃ by over half.", "The remaining notes are on the crystal's structure and ground state.", "The gap in r²SCAN is typically 20 to 30% too narrow, by our tests."], "structure": {"cell": {"a": 8.285, "c": 5.09}, "sites": [["Sr", "3e", 0.4324, 0, 0], ["Ga", "3f", 0.7493, 0, 0.5], ["Sb", "1a", 0, 0, 0], ["Si", "2d", "1/3", "2/3", 0.4674], ["O", "2d", "1/3", "2/3", 0.7812], ["O", "6g", 0.0939, 0.2223, 0.771], ["O", "6g", 0.1681, 0.6953, 0.3347]], "relaxed_in": "r²SCAN", "starting_structure": "a calculated one from the Materials Cloud three-dimensional crystals database, as copied in the data set Massive Atomic Diversity"}, "values": {"sites": {"Sr": {"Vzz_1e21_V_per_m2": 2.93, "asymmetry": 0.35, "isotope": "87Sr", "quadrupole_coupling_size_MHz": 21.6, "highest_NQR_line_MHz": 3.57}, "Ga": {"Vzz_1e21_V_per_m2": -6.58, "asymmetry": 0.11, "isotope": "69Ga", "quadrupole_coupling_size_MHz": 27.2, "highest_NQR_line_MHz": 13.6}, "Sb": {"Vzz_1e21_V_per_m2": -3.71, "asymmetry": 0.0, "Vzz_axis": "along c", "isotope": "121Sb", "quadrupole_coupling_size_MHz": 48.8, "highest_NQR_line_MHz": 14.6}, "Si": {"Vzz_1e21_V_per_m2": -2.53, "asymmetry": 0.0}, "O1": {"Vzz_1e21_V_per_m2": 3.62, "asymmetry": 0.0, "isotope": "17O", "quadrupole_coupling_size_MHz": 2.24, "highest_NQR_line_MHz": 0.673}, "O2": {"Vzz_1e21_V_per_m2": 8.34, "asymmetry": 0.73, "isotope": "17O", "quadrupole_coupling_size_MHz": 5.16, "highest_NQR_line_MHz": 1.43}, "O3": {"Vzz_1e21_V_per_m2": 6.38, "asymmetry": 0.43, "isotope": "17O", "quadrupole_coupling_size_MHz": 3.95, "highest_NQR_line_MHz": 1.14}}}, "ground_state": {"method": "r²SCAN", "program": "dft", "energy_above_hull_meV_per_atom": 0, "magnetic_order": "none"}, "notes_on_the_results": {"notes": ["By Löwdin's projections, Sb's p orbital along the axis of Vzz holds 0.59 electrons, and the two across it 0.57 each on average. These counts move charge from anions to cations, so they compare only between sites with like neighbours, and to about 0.03 electron. So small an imbalance says little about the gradient."]}, "run_times": {"this_property": ["r²SCAN single point with electric field gradients (23 atoms, 180 k-points): 22 s on 4 vCPUs (AMD EPYC).", "r²SCAN single point (23 atoms, 180 k-points): 28 s on 4 vCPUs (AMD EPYC).", "Together these used 3.3 vCPU-minutes."]}}